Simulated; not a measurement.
{"formula": "Cd5TeSe4", "space_group": "P3m1", "property": "Bader charges", "method": {"name": "r²SCAN+rVV10, with Bader's analysis of the density", "program": "our DFT code", "known_error": "In our tests on over 100 crystals, our DFT code's and VASP's mean charges of an element differed by 0.01 e in the median, and by about 0.3 e at most, in perchlorates, where our DFT code's match a calculation with all the electrons."}, "notes": ["Sites are numbered by element in the order of the structure's list, and are given only where an element's atoms differ by 0.05 e or more.", "A Bader charge is not an oxidation state: in a salt it's usually smaller, and in an alloy it also counts how the atoms share the space.", "Our own script averages the atoms' charges, and gives any maximum of the density on a bond between two like atoms of a non-metal or metalloid to those atoms.", "The values leave out spin–orbit coupling.", "The remaining notes are on the crystal's structure and ground state.", "The ground state's band edges weren't searched for again with spin–orbit coupling, so its gap with that may be too wide. The ground state's two gaps alone don't show whether spin–orbit coupling has inverted the bands.", "With spin–orbit coupling a gap in r²SCAN+rVV10 is usually too narrow, unless the bands are inverted, so it needn't be nearer the real one than the gap without."], "caution": "The crystal's structure or ground state is in some doubt; see the notes after the results.", "values": {"mean_charges_e": {"Cd": 0.78, "Te": -0.61, "Se": -0.82}, "charges_of_unlike_sites_e": {"Cd1": 0.78, "Cd2": 0.82, "Cd3": 0.82, "Cd4": 0.82, "Cd5": 0.78, "Cd6": 0.82, "Cd7": 0.82, "Cd8": 0.82, "Cd9": 0.64, "Cd10": 0.64}, "mean_basin_volumes_Å3": {"Cd": 22.6, "Te": 41.7, "Se": 35.3}}, "structure": {"cell": {"a": 4.374, "c": 35.711}, "sites": [["Cd", "1a", 0, 0, 0], ["Cd", "1a", 0, 0, 0.1949], ["Cd", "1a", 0, 0, 0.3898], ["Cd", "1a", 0, 0, 0.5847], ["Cd", "1a", 0, 0, 0.7922], ["Cd", "1b", "1/3", "2/3", 0.0975], ["Cd", "1b", "1/3", "2/3", 0.2923], ["Cd", "1b", "1/3", "2/3", 0.4872], ["Cd", "1b", "1/3", "2/3", 0.6817], ["Cd", "1b", "1/3", "2/3", 0.8895], ["Te", "1a", 0, 0, 0.7133], ["Te", "1a", 0, 0, 0.921], ["Se", "1a", 0, 0, 0.1207], ["Se", "1a", 0, 0, 0.3155], ["Se", "1a", 0, 0, 0.5104], ["Se", "1b", "1/3", "2/3", 0.0233], ["Se", "1b", "1/3", "2/3", 0.2181], ["Se", "1b", "1/3", "2/3", 0.413], ["Se", "1b", "1/3", "2/3", 0.6078], ["Se", "1b", "1/3", "2/3", 0.8156]], "relaxed_in": "r²SCAN+rVV10", "starting_structure": "a calculated one from the Alexandria database"}, "ground_state": {"method": "r²SCAN+rVV10", "program": "our DFT code", "energy_above_hull_meV_per_atom": 12, "magnetic_order": "none"}, "notes_on_the_results": {"notes": ["The remaining notes are on the crystal's structure and ground state.", "In r²SCAN+rVV10, a gap as narrow as this crystal's is often half the real one, or less."]}, "run_times": {"this_property": ["Our DFT code, r²SCAN+rVV10 single point with Bader charges (20 atoms, 144 k-points): 35 s on 16 vCPUs (AMD EPYC)."]}}